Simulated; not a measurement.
{"formula": "SrAl2S4", "space_group": "Fddd", "property": "point defect", "of": {"defect": "interstitial Al"}, "method": {"name": "DD-RSH-CAM supercell at one k-point, with the atoms held where r²SCAN left them after a search in PBEsol, and corrected for its size", "program": "VASP 6.6.1, with our DFT code for the band gap and the permittivities, and pydefect 0.10.1 for the correction"}, "notes": ["Charges from +3 to −3 were calculated, in a supercell of 56 atoms whose images lie 11.9 Å apart. There, at one mean-value k-point, away from Γ, VASP relaxed 16 defect structures with PBEsol, and then, with r²SCAN, the best at each charge that the defect held. A relaxation stops, often at its first step in the second functional, once it is predicted to gain under 4 meV more in the first or 8 meV in the second, and that gain is counted. One that runs out of steps may have up to 50 meV left. The size correction (after Kumagai and Oba) uses a static permittivity of 7.4 to 8.2 by axis.", "Each charge's spin was chosen at a k-point that splits degenerate levels, and in PBEsol unless another came close there, so a higher one may be the true one. Only its likeliest places were calculated, so a lower one may have been missed. Only the nearest neighbours are listed, so longer bonds may be left out.", "The remaining notes are on the crystal's structure and ground state.", "The gap in r²SCAN is typically 20 to 30% too narrow, by our tests."], "caution": "Some of these results are doubtful; see the notes after them.", "values": {"host_band_gap_eV": 5.72, "stable_charges": [3, 1, -1, -2], "transition_levels": [{"charges": "+3/+1", "above_valence_band_eV": 2.17, "below_conduction_band_eV": 3.55}, {"charges": "+1/-1", "above_valence_band_eV": 3.79, "below_conduction_band_eV": 1.93}, {"charges": "-1/-2", "above_valence_band_eV": 5.56, "below_conduction_band_eV": 0.16}]}, "structure": {"origin_choice": 2, "cell": {"a": 12.174, "b": 20.55, "c": 21.04}, "sites": [["Sr", "8a", 0.125, 0.125, 0.125], ["Sr", "8b", 0.125, 0.125, 0.625], ["Sr", "16g", 0.125, 0.125, 0.3736], ["Al", "32h", 0.084, 0.303, 0.2499], ["Al", "32h", 0.1219, 0.2627, 0.7504], ["S", "32h", 0.0007, 0, 0.9189], ["S", "32h", 0.0009, 0.2503, 0.6693], ["S", "32h", 0.0097, 0.3459, 0.4992], ["S", "32h", 0.014, 0.0747, 0.7507]], "relaxed_in": "r²SCAN", "starting_structure": "a calculated one from the Materials Project"}, "ground_state": {"method": "r²SCAN", "program": "our DFT code", "energy_above_hull_meV_per_atom": 0, "magnetic_order": "none"}, "notes_on_the_results": {"notes": ["VASP then ran DD-RSH-CAM on seven of the defect's structures and on the perfect cell, with the atoms held. Those are the states that were stable in r²SCAN or might become so, and the hybrid hasn't tested any other charge. The valence-band top is the perfect cell's highest level, moved by r²SCAN's step from its k-point to the true top, and the gap of 5.7 eV is DD-RSH-CAM's by our DFT code. DD-RSH-CAM's share of exact exchange falls from 100% at short range to 24% at long range, which is the inverse of the crystal's electronic permittivity, and is half way between at 0.4 Å.", "As the Fermi level rises through the gap, the defect's charge goes from +3 to +1, then −1, then −2. (+3/+1) lies 2.17 eV above the valence-band top and 3.55 eV below the conduction-band bottom. It takes more than one electron at once (negative U), and there the charge +2 lies 0.10 eV higher. (+1/−1) lies 3.79 eV above the valence-band top and 1.93 eV below the conduction-band bottom. It takes more than one electron at once (negative U), and there the charge 0 lies 0.44 eV higher. (−1/−2) lies 5.56 eV above the valence-band top and 0.16 eV below the conduction-band bottom.", "Counting from the valence-band top, the study from r²SCAN's energies, in HSE06's gap of 4.8 eV, has (+3/+2) at 1.62 eV; (+2/+1) at 1.70 eV; (+1/−1) at 3.28 eV. That puts (+3/+2) 3.19 eV, (+2/+1) 3.12 eV and (+1/−1) 1.53 eV below HSE06's conduction-band bottom.", "At a charge of +3, it has 4 S at 2.28 Å, and 2 S atoms have moved 0.8 to 0.9 Å towards it. At a charge of +1, it has 4 S at 2.59 to 2.94 Å. At a charge of −1, it has 2 S at 2.32 Å and 2 Al at 2.53 Å, and 2 S atoms have moved 1.0 to 1.1 Å off their sites. At a charge of −2, with one unpaired electron and 78% of the atoms' spin on two Al, four S and two Sr, it has 2 S at 2.38 Å and 2 Al at 2.50 Å, and 2 S atoms have moved 1.0 to 1.1 Å off their sites.", "That near the conduction-band bottom, and at so high a charge, (−1/−2) may not lie in the gap at all, given the error of the correction for the cell's size."], "on_the_method": {"known_error": "This sort of defect wasn't checked systematically, but donors' levels deeper than 0.1 eV were 0.4 eV from measured ones on average, and anion vacancies' 0.2 eV."}}, "run_times": {"this_property": ["Our DFT code, r²SCAN DFPT permittivity and Born charges with their ground state (56 atoms, 2×2×2 k-mesh, further k-points of its own for the field's response): 71 s on 16 vCPUs (AMD EPYC).", "Our DFT code, RPA@r²SCAN dielectric matrix at one q-point with its ground state (56 atoms, 1 k-point, 5,489 empty bands, 100 eV screening cutoff): 5.8 min on 16 vCPUs (AMD EPYC).", "Our DFT code, DD-RSH-CAM single point (56 atoms, 4 k-points): 3.7 min on 32 vCPUs (AMD EPYC).", "Our DFT code, DD-RSH-CAM's screened stand-in single point with band energies (56 atoms, 4 k-points, bands at 1 k-point): 6.2 min on 32 vCPUs (AMD EPYC).", "Our DFT code, r²SCAN single point (56 atoms, 2×2×2 k-mesh): 31 s on 4 vCPUs (AMD EPYC).", "Our DFT code, HSE06 single point with band energies (56 atoms, 4 k-points, bands at 1 k-point): 3.6 min on 32 vCPUs (AMD EPYC).", "Our DFT code, r²SCAN single point with band energies (56 atoms, 3×3×3 k-mesh, bands at 4 k-points): 23 s on 16 vCPUs (AMD EPYC).", "Our DFT code, r²SCAN DFPT Γ-point phonons, permittivity and Born charges with their ground state (56 atoms, 2×2×2 k-mesh, further k-points of its own for the field's response): 3.5 min on 16 vCPUs (AMD EPYC).", "pydefect, finite-size charge corrections, 26 runs: 2 to 3 s each on 4 vCPUs, summing to 57 s.", "Its runs, timed or not, include those on the perfect crystal, and the semilocal search for the defect's structures."]}}